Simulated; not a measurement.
{"formula": "BaIrGe3", "space_group": "I4mm", "property": "phonon-limited electrical resistivity", "method": {"name": "Harmonic phonons and their coupling to the electrons by linear response in PBEsol, with spin–orbit coupling, and then the Boltzmann equation, whose result our own script scales to the converged plasma energy", "program": "dft", "known_error": "In our tests on 16 heavy metals it gave 0.6 to 1.3 times the measured resistivities, and typically 0.85 times."}, "notes": ["The mesh of phonons stands for a supercell 13 Å wide. The electrons' smearing of 0.4 eV, with which the phonons were calculated, can hide a weak charge-density wave. For the sums over the Fermi surface, the phonons and their coupling were interpolated onto a much denser mesh.", "The resistivity that is given without an axis is the inverse of the conductivity's mean over directions, the mean free path is a mean too, and the plasma energy a root mean square.", "In our tests on 19 superconductors, which were without spin–orbit coupling, λ in PBEsol missed the value inferred from experiment by a factor of 1.4 on average.", "It's in PBEsol since we don't run r²SCAN's linear response with spin–orbit coupling."], "caution": "Some of these results are doubtful; see the notes after them.", "values": {"resistivity_300K_microohm_cm": 29, "resistivity_by_axis_300K_microohm_cm": {"a": 33, "c": 23}, "resistivity_rise_300K_percent_per_K": 0.36, "resistivity_77K_microohm_cm": 5.0, "resistivity_of_8nm_wire_along_best_of_three_axes_300K_microohm_cm": 36, "current_weighted_mean_free_path_300K_nm": 8.2, "drude_lifetime_300K_fs": 12, "electronic_thermal_conductivity_by_wiedemann_franz_300K_W_per_m_K": 25, "plasma_energy_eV": 3.8, "plasma_energy_by_axis_eV": {"a": 3.5, "c": 4.3}, "root_mean_square_fermi_speed_1e6_m_per_s": 0.57, "states_of_both_spins_at_fermi_level_per_eV_per_atom": 0.34, "electron_phonon_coupling_lambda": 0.36, "transport_electron_phonon_coupling": 0.34, "phonon_energy_below_which_half_of_the_transport_coupling_lies_meV": 14, "phonon_energy_below_which_half_of_the_resistivity_at_77K_lies_meV": 12}, "structure": {"cell": {"a": 4.565, "c": 10.23}, "sites": [["Ba", "2a", 0, 0, 0], ["Ir", "2a", 0, 0, 0.3482], ["Ge", "2a", 0, 0, 0.5883], ["Ge", "4b", 0, 0.5, 0.2473]], "relaxed_in": "r²SCAN", "starting_structure": "a calculated one from the Materials Project"}, "ground_state": {"method": "r²SCAN", "program": "dft", "energy_above_hull_meV_per_atom": 0, "magnetic_order": "none"}, "notes_on_the_results": {"notes": ["The values aren't for the structure given, but for the one to which it relaxes again in PBEsol without spin–orbit coupling, where its volume is 2.6% smaller.", "In μΩ cm, the resistivity is 1207 times the transport coupling, λ_tr, over the square of the plasma energy in eV, times 0.97 for how fully 300 K excites the phonons, and times 1.01 for the rest: the current favours the states that scatter least, and the bands change within kT of the Fermi level. The rise with temperature and the value at 77 K are by Ziman's formula, which at 77 K lay 10 to 80% above the full Boltzmann equation in our tests.", "The wire is a square one along c, the best of three directions at right angles, whose walls scatter every electron diffusely. Wires in other directions may differ: in our two tests on cubic metals, they gave up to 7% more in NiAl, and about twice as much in ReO₃.", "The mean free path isn't scaled to the converged plasma energy, and its convergence with the mesh for the Fermi surface wasn't checked. With an eighth of the points on the mesh for the Fermi surface, the resistivity comes out within 1%, and the wire's differs by under 1%. The full mesh's density of states is within 3% of the converged one. The phonons' own mesh wasn't refined. At q = (0.5, 0, 0.5) in the reciprocal axes of the cell that is given, where a distortion would double the primitive cell, the phonons are merely interpolated, so an instability there could be missed."]}, "run_times": {"this_property": ["PBEsol single point, 2 runs (5 atoms): 5 s (75 k-points) and 18 s (864 k-points) on 4 vCPUs (Intel Xeon).", "PBEsol relaxation (5 atoms, 400 k-points, 6 steps): 19 s on 4 vCPUs (Intel Xeon).", "PBEsol+SOC DFPT electron–phonon coupling with its ground state, Boltzmann resistivity and Eliashberg equations (5 atoms, 432 k-points, 16-point q-mesh, 8,192-point fine k- and q-mesh): 88 min on 60 vCPUs (Intel Xeon).", "Together these used 88 vCPU-hours."]}}